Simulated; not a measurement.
{"formula": "RbAg2(CO3)2", "space_group": "P-1", "property": "plasma frequency and Fermi velocity", "method": {"name": "r²SCAN", "program": "The DFT code and BoltzTraP2 26.3.1", "known_error": "In our tests on 28 metals, its plasma frequencies missed the measured ones by 13% in the median and were mostly too high, most of all in the magnets Fe and FeSn, at 1.7 and 2.6 times the measured."}, "notes": ["BoltzTraP2 interpolated the bands from 1796 irreducible k-points. The sums over the Fermi surface are at 300 K, without spin–orbit coupling. The plasma frequency is Drude's, unscreened. All electrons are taken to have one mean free path λ, which isn't calculated. Correlations that make electrons heavier are left out."], "caution": "Some of these results are doubtful; see the notes after them.", "structure": {"cell": {"a": 5.626, "b": 5.856, "c": 6.209, "alpha": 115.72, "beta": 103.32, "gamma": 98.47}, "sites": [["Rb", "1a", 0, 0, 0], ["Ag", "2i", 0.2964, 0.6882, 0.434], ["C", "2i", 0.2621, 0.2721, 0.6881], ["O", "2i", 0.0658, 0.2986, 0.7547], ["O", "2i", 0.3091, 0.3467, 0.5287], ["O", "2i", 0.4175, 0.1699, 0.7738]], "relaxed_in": "r²SCAN", "starting_structure": "a calculated one from the Alexandria database"}, "values": {"plasma_frequency_eV": 1.44, "rms_fermi_velocity_1e5_m_per_s": 2.44, "resistivity_times_mean_free_path_1e-16_ohm_m2": 58.4, "lowest_plasma_frequency_eV": 0.11, "highest_plasma_frequency_eV": 2.46, "resistivity_times_mean_free_path_along_best_axis_1e-16_ohm_m2": 20.0, "resistivity_times_mean_free_path_along_worst_axis_1e-16_ohm_m2": null}, "ground_state": {"method": "r²SCAN", "program": "dft", "energy_above_hull_meV_per_atom": 50, "magnetic_order": "none"}, "notes_on_the_results": {"notes": ["The plasma frequency is 2.46 eV along a, 0.38 at 11° from b and 0.11 at 5° from the normal to the ab plane, with a root mean square of 1.44. On their own k-mesh, these sums have 0.21 states per eV and atom at the Fermi level.", "The resistivity times λ is 20.0 × 10⁻¹⁶ Ω m² along a, 784 at 10° from b and 9300 at 5° from the normal to the ab plane, with a harmonic mean of 58.4. A product of over 999 isn't given as a value, since it is only rough, and the k-mesh's noise can make it far too low.", "A plasma frequency under 0.2 eV may be mostly the k-mesh's noise.", "Its free electrons move almost only along one direction. Such a metal often opens a gap by a Peierls distortion, which needs a larger cell or less symmetry than the relaxation allows.", "The remaining notes are on the crystal's structure and ground state.", "Started from a learned potential's guess instead, DFT relaxes the crystal into another form, with space group P-1 and 15.00 Å³ per atom, which is 50 meV per atom lower, and which the energy above the hull doesn't count.", "The ground state's Fermi level lies about 0.3 eV below a gap of about 2.5 eV, with 1 hole between them for every 11 atoms.", "By the formula's charges, there are holes on its Ag or its anions, which r²SCAN may spread too far. So the real crystal may have moments or a gap, as most other salts with such holes do in our calculations."]}, "run_times": {"this_property": ["r²SCAN single point with band energies, 5 runs (11 atoms, 294 k-points): from 20 s (bands at 320 k-points) to 46 s (bands at 1,796 k-points) on 16 vCPUs (Intel Xeon), summing to 2.2 min.", "BoltzTraP2, band interpolation and Boltzmann transport, 3 runs (11 atoms, 2 bands): from 3 s (226 irreducible k-points) to 14 s (1,796 irreducible k-points) on 4 vCPUs (AMD EPYC), summing to 22 s.", "Together these used 37 vCPU-minutes."]}}